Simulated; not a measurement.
{"formula": "Cs4Mg3H10", "space_group": "Cmce", "property": "point defect", "of": {"defect": "interstitial Mg"}, "method": {"name": "DD-RSH-CAM supercell at one k-point, with the atoms held where r²SCAN left them after a search in PBEsol, and corrected for its size", "program": "VASP 6.6.1, with our DFT code for the band gap and the permittivities, and pydefect 0.10.1 for the correction"}, "notes": ["Charges from +2 to −2 were calculated, in a supercell of 102 atoms whose images lie 11.9 Å apart. There, at one mean-value k-point, away from Γ, VASP relaxed eleven defect structures with PBEsol, and then, with r²SCAN, the best at each charge that the defect held. A relaxation stops, often at its first step in the second functional, once it is predicted to gain under 4 meV more in the first or 8 meV in the second, and that gain is counted. One that runs out of steps may have up to 50 meV left. The size correction (after Kumagai and Oba) uses a static permittivity of 7.1 to 9.8 by axis.", "Only its likeliest places were calculated, so a lower one may have been missed. Only the nearest neighbours are listed, so longer bonds may be left out.", "The remaining notes are on the crystal's structure and ground state.", "The measured crystal that matches it was made under high pressure, and may be only metastable at normal pressure.", "The gap in r²SCAN is typically 20 to 30% too narrow, by our tests."], "caution": "Some of these results are doubtful; see the notes after them.", "structure": {"cell": {"a": 6.236, "b": 14.729, "c": 13.708}, "sites": [["Cs", "8f", 0, 0.0464, 0.3609], ["Cs", "8f", 0, 0.2459, 0.1056], ["Mg", "4a", 0, 0, 0], ["Mg", "8f", 0, 0.1168, 0.8441], ["H", "8e", 0.25, 0.3918, 0.25], ["H", "8f", 0, 0.0235, 0.1416], ["H", "8f", 0, 0.2553, 0.3535], ["H", "16g", 0.2056, 0.0945, 0.9603]], "relaxed_in": "r²SCAN", "starting_structure": "a measured one, of the deuterated compound, from the Crystallography Open Database"}, "values": {"host_band_gap_eV": 5.65, "stable_charges": [2, 1, 0], "further_charges_may_be_stable": true, "transition_levels": [{"charges": "+2/+1", "above_valence_band_eV": 3.22, "below_conduction_band_eV": 2.43}, {"charges": "+1/0", "above_valence_band_eV": 3.96, "below_conduction_band_eV": 1.69}]}, "ground_state": {"method": "r²SCAN", "program": "our DFT code", "energy_above_hull_meV_per_atom": 0, "magnetic_order": "none"}, "notes_on_the_results": {"notes": ["VASP then ran DD-RSH-CAM on five of the defect's structures and on the perfect cell, with the atoms held. Those are the states that were stable in r²SCAN or might become so, and the hybrid hasn't tested any other charge. The valence-band top is the perfect cell's highest level, moved by r²SCAN's step from its k-point to the true top, and the gap of 5.6 eV is DD-RSH-CAM's by our DFT code. DD-RSH-CAM's share of exact exchange falls from 100% at short range to 31% at long range, which is the inverse of the crystal's electronic permittivity, and is half way between at 0.4 Å.", "The study in r²SCAN has these doubts. A charge more negative than 0 would be unusual for this defect, and isn't counted. Whether a charge more negative than 0 is stable isn't known, since that turns on an energy that this method can't give. The hybrid ran only on its structures, so a level beside a charge of −1 isn't settled here either.", "As the Fermi level rises through the gap, the defect's charge seems to go from +2 to +1, then 0, then −1. (+2/+1) lies 3.22 eV above the valence-band top and 2.43 eV below the conduction-band bottom. (+1/0) lies 3.96 eV above the valence-band top and 1.69 eV below the conduction-band bottom. (0/−1) isn't settled, and came out 5.07 eV above the valence-band top and 0.58 eV below the conduction-band bottom.", "Counting from the valence-band top, the study from r²SCAN's energies, in HSE06's gap of 4.3 eV, has (+2/+1) at 2.61 eV; (+1/0) at 3.05 eV; (0/−1) at 4.11 eV. That puts (+2/+1) 1.66 eV, (+1/0) 1.22 eV and (0/−1) 0.16 eV below HSE06's conduction-band bottom. Not all of that study's levels are settled.", "At a charge of +2, it has 4 H at 1.89 Å, and 2 H atoms have moved 1.3 Å towards it. At a charge of +1, with one unpaired electron and 48% of the atoms' spin on one Mg, it has 3 H at 1.92 to 1.94 Å. At a charge of 0, it has 3 H at 2.10 to 2.41 Å, and 2 Cs atoms have moved 0.7 to 0.8 Å away from it. At a charge of −1, with one unpaired electron and 57% of the atoms' spin on one Mg and two Cs, it has 2 H at 2.11 to 2.15 Å, and 2 Cs atoms have moved 0.8 Å away from it.", "At a charge of −1 the defect has more electrons than its kind usually holds. The extra electrons may be trapped on the host's atoms beside it, and no run shows whether they would be lower if trapped far away."], "on_the_method": {"known_error": "This sort of defect wasn't checked systematically, but donors' levels deeper than 0.1 eV were 0.4 eV from measured ones on average, and anion vacancies' 0.2 eV."}}, "run_times": {"this_property": ["Our DFT code, r²SCAN DFPT permittivity and Born charges with their ground state (34 atoms, 16 k-points, further k-points of its own for the field's response): 20 s on 16 vCPUs (AMD EPYC).", "Our DFT code, RPA@r²SCAN dielectric matrix at one q-point with its ground state (34 atoms, 3 k-points, 2,626 empty bands, 100 eV screening cutoff): 5.8 min on 16 vCPUs (Intel Xeon).", "Our DFT code, DD-RSH-CAM single point (34 atoms, 12 k-points): 1.8 min on 16 vCPUs (AMD EPYC).", "Our DFT code, DD-RSH-CAM's screened stand-in single point with band energies (34 atoms, 12 k-points, bands at 2 k-points): 4.5 min on 16 vCPUs (Intel Xeon).", "Our DFT code, r²SCAN single point (34 atoms, 16 k-points): 19 s on 4 vCPUs (Intel Xeon).", "Our DFT code, HSE06 single point with band energies (34 atoms, 12 k-points, bands at 2 k-points): 2.5 min on 16 vCPUs (AMD EPYC).", "Our DFT code, r²SCAN single point with band energies (34 atoms, 40 k-points, bands at 4 k-points): 7 s on 16 vCPUs (AMD EPYC).", "Our DFT code, r²SCAN DFPT Γ-point phonons, permittivity and Born charges with their ground state (34 atoms, 16 k-points, further k-points of its own for the field's response): 74 s on 16 vCPUs (AMD EPYC).", "pydefect, finite-size charge corrections, 17 runs: 2 to 3 s each on 4 vCPUs, summing to 37 s.", "Its runs, timed or not, include those on the perfect crystal, and the semilocal search for the defect's structures."]}}